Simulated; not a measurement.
{"formula": "GaAl3O6", "space_group": "P-1", "property": "point defect", "of": {"defect": "Al on Ga's site"}, "method": {"name": "HSE06 supercell at one k-point, with the atoms relaxed from where r²SCAN left them after a search in PBEsol, and corrected for its size, with r²SCAN's changes of energy in a larger supercell of 240 atoms", "program": "VASP 6.6.1, with our DFT code for the band gap and the permittivities, and pydefect 0.10.1 for the correction", "known_error": "This sort of defect wasn't checked systematically, but donors' levels deeper than 0.1 eV were 0.3 eV from measured ones on average, and anion vacancies' 0.5 eV; those tests had no larger supercell and no relaxation in the hybrid."}, "notes": ["Charges from +2 to −2 were calculated, in a supercell of 120 atoms whose images lie 10.2 Å apart. There, at one mean-value k-point, away from Γ, VASP relaxed 28 defect structures with PBEsol, and then, with r²SCAN, the best at each charge that the defect held. A relaxation stops, often at its first step in the second functional, once it is predicted to gain under 4 meV more in the first or 8 meV in the second, and that gain is counted. One that runs out of steps may have up to 50 meV left. The size correction (after Kumagai and Oba) uses a static permittivity of 8.2 to 9.6 by axis.", "An electron that might trap itself beside it wasn't sought.", "The remaining notes are on the crystal's structure and ground state.", "The gap in r²SCAN is typically 20 to 30% too narrow, by our tests."], "caution": "Some of these results are doubtful; see the notes after them.", "structure": {"cell": {"a": 5.67, "b": 5.864, "c": 6.13, "alpha": 76.17, "beta": 76.28, "gamma": 89.99}, "sites": [["Ga", "2i", 0.2041, 0.2051, 0.181], ["Al", "2i", 0.2035, 0.7043, 0.1822], ["Al", "2i", 0.3173, 0.0799, 0.6822], ["Al", "2i", 0.3179, 0.579, 0.6813], ["O", "2i", 0.1093, 0.3299, 0.6803], ["O", "2i", 0.1165, 0.8329, 0.6678], ["O", "2i", 0.2577, 0.5078, 0.003], ["O", "2i", 0.2586, 0.9907, 0.0034], ["O", "2i", 0.433, 0.6613, 0.3453], ["O", "2i", 0.4389, 0.1643, 0.3518]], "relaxed_in": "r²SCAN", "starting_structure": "an ordered model of a disordered alloy, made by putting other elements into a structure from the Materials Project or the Crystallography Open Database and relaxing it with the learned potential PET-OMat"}, "values": {"stable_charges": null, "transition_levels": null}, "ground_state": {"method": "r²SCAN", "program": "our DFT code", "energy_above_hull_meV_per_atom": 12, "magnetic_order": "none"}, "notes_on_the_results": {"notes": ["VASP then relaxed the perfect cell and three of the defect's structures in HSE06, on the same lattice. The perfect cell's atoms moved by up to 0.01 Å, which gained 0.03 eV, and the defect's structures were given the same moves beforehand. The valence-band top is the perfect cell's highest level, moved by r²SCAN's step from its k-point to the true top. The gap of 5.80 eV is HSE06's by our DFT code on r²SCAN's structure, plus the 0.04 eV by which relaxing widened it at the cell's k-point.", "With r²SCAN, VASP also relaxed the states that are stable or nearly so in a larger supercell, of 240 atoms whose images lie 14.1 Å apart, and corrected them likewise. That changed their energies by 0.00 eV at +1 and 0.00 eV at 0. HSE06 wasn't run in that cell, and its energies at those charges are given the same changes.", "Its levels in HSE06 aren't settled, since the study in r²SCAN, with self-interaction taken out, traps a hole on it, and the hybrid binds it less than that study does, and by under 0.6 eV if at all, starting from a structure from that study.", "Counting from the valence-band top, the study from r²SCAN's energies, in HSE06's gap of 5.76 eV on r²SCAN's structure, has (+1/0) at 0.68 eV. That study's energy at a charge of +1 isn't plain r²SCAN's, whose self-interaction tends to spread a carrier. The trapped hole's energy is taken from its orbital, as calculated in the same structure without that carrier. Not all of that study's levels are settled.", "These further numbers aren't settled. By HSE06's own states, at +2, +1 and 0, (+1/0) lies 0.07 eV inside the valence band, and the charge is 0 throughout the gap."]}, "run_times": {"this_property": ["Our DFT code, r²SCAN single point (20 atoms, 48 k-points): 9 s on 4 vCPUs (Intel Xeon 6975P-C).", "Our DFT code, HSE06 single point with band energies (20 atoms, 36 k-points, bands at 6 k-points): 82 s on 16 vCPUs (AMD EPYC).", "Our DFT code, r²SCAN single point with band energies (20 atoms, 100 k-points, bands at 4 k-points): 10 s on 4 vCPUs (AMD EPYC 9R45).", "Our DFT code, r²SCAN DFPT Γ-point phonons, permittivity and Born charges with their ground state (20 atoms, 48 k-points, further k-points of its own for the field's response): 4 s on one H100 GPU.", "pydefect, finite-size charge corrections, 36 runs: 2 to 4 s each on 4 vCPUs, summing to 1.7 min.", "Its runs, timed or not, include those on the perfect crystal, and the semilocal search for the defect's structures."]}}